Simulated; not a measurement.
{"material": "Sr₀.₅Ca₀.₅Zr₀.₂₅Sn₀.₇₅O₃/SrSnO₃ on SrSnO₃(001)", "family": "junctions of perovskite oxides", "design": {"substrate": "SrSnO3", "face": "001", "first": "Sr0.5Ca0.5Zr0.25Sn0.75O3", "second": "SrSnO3"}, "junction": "Sr₀.₅Ca₀.₅Zr₀.₂₅Sn₀.₇₅O₃/SrSnO₃ on SrSnO₃(001)", "structure": "perovskite", "substrate": "SrSnO₃", "face": "(001)", "method": {"program": "dft", "version": "0.2.0 for most permittivities and relaxations of superlattices", "settings": "PAW at 520 eV. Each layer is relaxed in r²SCAN as a strained bulk crystal. Its band edges are those of a dielectric-dependent hybrid, which is PBE0 with its share of exact exchange set once to the inverse of the layer's electronic permittivity in r²SCAN. r²SCAN adds the shifts from a finer k-mesh and from spin–orbit coupling. The potentials at the atoms of an r²SCAN superlattice line up the two layers, whose middles are held while the interfaces relax, and the barriers are the mean of its two interfaces'."}, "check_against_measurements": {"summary": "The barrier for holes was compared with five measured junctions (Schafranek et al., 2011; Treske et al., 2015; Baniecki et al., 2017; Kim et al., 2019; Hoffmann et al., 2026), which are too few for a verdict. Two of the five are photoemission values that their authors think 0.3 and 0.4 eV too small, and two more junctions were left out since laboratories disagree. Its mean error was 0.58 eV in a value, more than the measured values' mean size of 0.34 eV, and 0.43 eV in a change between two junctions, which beats predicting no change (0.73 eV) only through one of the five. Two barriers calculated as 1.1 eV were measured as 0.16 and 0.30 eV, and one calculated as −0.54 eV as 0.15 eV. HSE06, which hadn't been chosen beforehand, did better on the same five, with 0.37 eV in a value and 0.16 eV in a change. The barrier for electrons did worse than predicting no change, with a mean error of 1.2 eV on six junctions, whose values were derived from valence offsets and gaps, or from tunnelling fits that their authors call underestimates (Kim et al., 2017 and 2019; Cho et al., 2021). Alloys and the gaps are unchecked.", "properties": {"barrier for holes": {"bar": "missed, with too few cases, an error in a change of 0.43 eV, against a bar of 0.35 and 0.73 for predicting no change, and an error in a value of 0.58 eV, against a bar of 0.17", "least_change_taken_as_resolved": "0.75 eV"}}, "failed": {"barrier for electrons": "an error in a change of 0.83 eV, against a bar of 0.13 and 0.27 for predicting no change"}}, "warnings": "An alloy is one small ordered cell, the interfaces are undoped, and the atoms don't vibrate. Whether a layer could be grown, or would relax its strain, separate or take another structure, is untested. Each bulk layer keeps a centre of inversion, so a ferroelectric is calculated unpolarised. The superlattice's free planes can polarise. In five junctions with a titanate, barring their moves in the plane changed the r²SCAN line-up by up to 0.05 eV. Relaxed in the DFT code's r²SCAN, eleven alloys' lattice constants lay from 0.1% below to 0.8% above the interpolated ones, so an alloy's strains can be out by that much. Two B cations in equal amounts are in rock-salt order, whose gap may be far from a random alloy's. The layers share an AO plane at one interface and a BO₂ plane at the other, and the barriers are the mean of the two. Those planes leave no charge even where the cations' valences differ, so any electron gas is left out.", "definitions": "The barrier for electrons is the second layer's conduction edge less the first's, and that for holes is the first's valence edge less the second's. Of the four methods, the last is the result, and the only one that the check against measurements speaks of. The substrate only sets the lattice in the plane. Strain is positive under tension, against a lattice that in an alloy is interpolated linearly between calculated ones.", "barriers_from_the_first_layer_into_the_second_eV": {"r²SCAN": {"electrons": -1.0, "holes": -0.048}, "HSE06": {"electrons": -1.079, "holes": -0.022}, "dielectric-dependent hybrid": {"electrons": -1.091, "holes": -0.016}, "that hybrid with spin–orbit coupling": {"electrons": -1.091, "holes": -0.015}}, "calculated_alignment": "between straddling and staggered, as one barrier is under 0.1 eV", "layers": [{"material": "Sr₀.₅Ca₀.₅Zr₀.₂₅Sn₀.₇₅O₃", "is_an_ordered_model_of_an_alloy": true, "strains_along_the_cell_vectors_in_the_plane_percent": [0.77, 0.77], "principal_strains_in_the_plane_percent": [0.77, 0.77], "strain_along_the_growth_percent": -0.38, "mean_bonds_A": {"Zr–O": 2.092, "Sn–O": 2.072}, "mean_B_O_B_angles_degrees": {"in the plane": 152.8, "across the plane": 150.9}, "electronic_permittivity_r2scan": 4.0, "share_of_exact_exchange": 0.25, "orbitals_of_the_edges_r2scan": {"valence": {"O 2p": 0.99, "Sr 4p": 0.005}, "conduction": {"O 2s": 0.229, "O 2p": 0.214, "Zr 5s": 0.027, "Zr 4d": 0.009, "Sn 5s": 0.379, "Sr 5s": 0.065, "Ca 4s": 0.066}}, "gap_eV": {"r²SCAN": 3.678, "HSE06": 4.644, "dielectric-dependent hybrid": 5.383, "that hybrid with spin–orbit coupling": 5.387}, "structure_before_relaxing_A": {"symbols": ["O", "O", "O", "O", "O", "O", "O", "O", "O", "O", "O", "O", "Zr", "Sn", "Sn", "Sn", "Sr", "Ca", "Sr", "Ca"], "cell": [[5.723, 0.0, 0.0], [0.0, 5.723, 0.0], [0.0, 0.0, 7.993896]], "positions": [[1.287675, 1.573825, -0.199855], [4.149175, 1.287675, 0.199855], [1.573825, 4.435325, -0.199855], [4.435325, 4.149175, 0.199855], [0.286139, 0.0, 1.998474], [2.575361, 2.8615, 1.998474], [1.287675, 1.573825, 4.196803], [4.149175, 1.287675, 3.797093], [1.573825, 4.435325, 4.196803], [4.435325, 4.149175, 3.797093], [-0.286139, 0.0, 5.995422], [3.147639, 2.8615, 5.995422], [0.0, 0.0, 0.0], [2.8615, 2.8615, 0.0], [0.0, 0.0, 3.996948], [2.8615, 2.8615, 3.996948], [2.8615, 0.0, 1.998474], [0.0, 2.8615, 1.998474], [2.8615, 0.0, 5.995422], [0.0, 2.8615, 5.995422]]}, "structure_after_relaxing_A": {"symbols": ["O", "O", "O", "O", "O", "O", "O", "O", "O", "O", "O", "O", "Zr", "Sn", "Sn", "Sn", "Sr", "Ca", "Sr", "Ca"], "cell": [[5.723, 0.0, 0.0], [0.0, 5.723, 0.0], [-0.003529, 0.031602, 8.0008]], "positions": [[1.187904, 1.724113, 7.596423], [4.044481, 1.207862, 0.278729], [1.67499, 4.54674, 7.722071], [4.531567, 4.030489, 0.404377], [0.418668, 0.241917, 2.022642], [2.303569, 2.921648, 2.009165], [1.18284, 1.693427, 4.417586], [4.069207, 1.233701, 3.683378], [1.650264, 4.520901, 4.317421], [4.536631, 4.061175, 3.583214], [5.300803, -0.210315, 5.978157], [3.415901, 2.832954, 5.991635], [0.0, 0.0, -0.0], [2.8615, 2.8615, -0.0], [-0.001765, 0.015801, 4.0004], [2.859735, 2.877301, 4.0004], [2.89042, -0.198642, 2.009465], [-0.056791, 2.646281, 2.028411], [2.82905, 0.230244, 5.991335], [0.053262, 3.108321, 5.972388]]}}, {"material": "SrSnO₃", "is_an_ordered_model_of_an_alloy": false, "strains_along_the_cell_vectors_in_the_plane_percent": [0.0, 0.0], "principal_strains_in_the_plane_percent": [0.0, 0.0], "strain_along_the_growth_percent": -0.06, "mean_bonds_A": {"Sn–O": 2.06}, "mean_B_O_B_angles_degrees": {"in the plane": 158.3, "across the plane": 158.1}, "electronic_permittivity_r2scan": 3.98, "share_of_exact_exchange": 0.251, "orbitals_of_the_edges_r2scan": {"valence": {"O 2p": 0.992, "Sr 4p": 0.006}, "conduction": {"O 2s": 0.236, "O 2p": 0.208, "Sn 5s": 0.456, "Sr 4s": 0.007, "Sr 5s": 0.092}}, "gap_eV": {"r²SCAN": 2.631, "HSE06": 3.542, "dielectric-dependent hybrid": 4.276, "that hybrid with spin–orbit coupling": 4.281}, "structure_before_relaxing_A": {"symbols": ["O", "O", "O", "O", "O", "O", "O", "O", "O", "O", "O", "O", "Sn", "Sn", "Sn", "Sn", "Sr", "Sr", "Sr", "Sr"], "cell": [[5.723, 0.0, 0.0], [0.0, 5.723, 0.0], [0.0, 0.0, 8.094]], "positions": [[1.287675, 1.573825, -0.202339], [4.149175, 1.287675, 0.202339], [1.573825, 4.435325, -0.202339], [4.435325, 4.149175, 0.202339], [0.286166, 0.0, 2.0235], [2.575334, 2.8615, 2.0235], [1.287675, 1.573825, 4.249339], [4.149175, 1.287675, 3.844661], [1.573825, 4.435325, 4.249339], [4.435325, 4.149175, 3.844661], [-0.286166, 0.0, 6.0705], [3.147666, 2.8615, 6.0705], [0.0, 0.0, 0.0], [2.8615, 2.8615, 0.0], [0.0, 0.0, 4.047], [2.8615, 2.8615, 4.047], [2.8615, 0.0, 2.0235], [0.0, 2.8615, 2.0235], [2.8615, 0.0, 6.0705], [0.0, 2.8615, 6.0705]]}, "structure_after_relaxing_A": {"symbols": ["O", "O", "O", "O", "O", "O", "O", "O", "O", "O", "O", "O", "Sn", "Sn", "Sn", "Sn", "Sr", "Sr", "Sr", "Sr"], "cell": [[5.723, 0.0, 0.0], [0.0, 5.723, 0.0], [0.0, 0.0, 8.089537]], "positions": [[1.243903, 1.615774, 7.803698], [4.105403, 1.245726, 0.285839], [1.617597, 4.477274, 7.803698], [4.479097, 4.107226, 0.285839], [0.38416, 0.076092, 2.022384], [2.47734, 2.937592, 2.022384], [1.243903, 1.615774, 4.330608], [4.105403, 1.245726, 3.758929], [1.617597, 4.477274, 4.330608], [4.479097, 4.107226, 3.758929], [5.33884, -0.076092, 6.067153], [3.24566, 2.785408, 6.067153], [0.0, 0.0, -0.0], [2.8615, 2.8615, -0.0], [-0.0, 0.0, 4.044769], [2.8615, 2.8615, 4.044769], [2.892675, -0.151391, 2.022384], [-0.031175, 2.710109, 2.022384], [2.830325, 0.151391, 6.067153], [0.031175, 3.012891, 6.067153]]}}], "superlattice": {"thicknesses_A": {"Sr₀.₅Ca₀.₅Zr₀.₂₅Sn₀.₇₅O₃": 22.0, "SrSnO₃": 26.3}, "atoms_held": [1, 3, 6, 8, 11, 14, 17, 20, 23, 26, 29, 31, 34, 36, 39, 42, 45, 48, 51, 53, 56, 59, 63, 66, 70, 73, 76, 79, 82, 85, 89, 92, 95, 98, 102, 105, 108, 111, 115, 118], "structure_before_relaxing_A": {"symbols": ["O", "O", "O", "O", "O", "O", "O", "O", "O", "O", "O", "O", "O", "O", "O", "O", "O", "O", "O", "O", "O", "O", "O", "O", "O", "O", "O", "O", "O", "O", "O", "O", "O", "Zr", "Zr", "Zr", "Sn", "Sn", "Sn", "Sn", "Sn", "Sn", "Sn", "Sn", "Sr", "Sr", "Sr", "Ca", "Ca", "Ca", "Sr", "Sr", "Ca", "Ca", "Ca", "O", "O", "O", "O", "O", "O", "O", "O", "O", "O", "O", "O", "O", "O", "O", "O", "O", "O", "O", "O", "O", "O", "O", "O", "O", "O", "O", "O", "O", "O", "O", "O", "O", "O", "O", "O", "O", "O", "O", "Sn", "Sn", "Sn", "Sn", "Sn", "Sn", "Sn", "Sn", "Sn", "Sn", "Sn", "Sn", "Sn", "Sr", "Sr", "Sr", "Sr", "Sr", "Sr", "Sr", "Sr", "Sr", "Sr", "Sr", "Sr", "Sr"], "cell": [[5.723, 0.0, 0.0], [0.0, 5.723, 0.0], [-0.009705, 0.086906, 48.293195]], "positions": [[1.181728, 1.779416, 47.888818], [1.187904, 1.724113, 7.596423], [1.184375, 1.755715, 15.597223], [4.040952, 1.239464, 8.279529], [4.037423, 1.271066, 16.280329], [1.668814, 4.602043, 48.014466], [1.67499, 4.54674, 7.722071], [1.671461, 4.578342, 15.722871], [4.528038, 4.062091, 8.405177], [4.524509, 4.093693, 16.405977], [0.418668, 0.241917, 2.022642], [0.415139, 0.273519, 10.023442], [0.41161, 0.305121, 18.024242], [2.303569, 2.921648, 2.009165], [2.30004, 2.95325, 10.009965], [2.296511, 2.984852, 18.010765], [1.18284, 1.693427, 4.417586], [1.179311, 1.725029, 12.418386], [1.175782, 1.756631, 20.419186], [4.069207, 1.233701, 3.683378], [4.065678, 1.265303, 11.684178], [4.062149, 1.296905, 19.684978], [1.650264, 4.520901, 4.317421], [1.646735, 4.552503, 12.318221], [1.643206, 4.584105, 20.319021], [4.536631, 4.061175, 3.583214], [4.533102, 4.092777, 11.584014], [4.529573, 4.124379, 19.584814], [5.300803, 5.512685, 5.978157], [5.297274, 5.544287, 13.978957], [3.415901, 2.832954, 5.991635], [3.412372, 2.864556, 13.992435], [3.408843, 2.896158, 21.993235], [0.0, 0.0, 0.0], [5.719471, 0.031602, 8.0008], [5.715942, 0.063204, 16.0016], [2.857971, 2.893102, 8.0008], [2.854442, 2.924704, 16.0016], [5.721235, 0.015801, 4.0004], [5.717706, 0.047403, 12.0012], [5.714177, 0.079005, 20.002], [2.859735, 2.877301, 4.0004], [2.856206, 2.908903, 12.0012], [2.852677, 2.940505, 20.002], [2.89042, 5.524358, 2.009465], [2.886891, 5.55596, 10.010265], [2.883362, 5.587562, 18.011065], [5.666209, 2.646281, 2.028411], [5.66268, 2.677883, 10.029211], [5.659151, 2.709485, 18.030011], [2.82905, 0.230244, 5.991335], [2.825521, 0.261846, 13.992135], [0.053262, 3.108321, 5.972388], [0.049733, 3.139923, 13.973188], [0.046204, 3.171525, 21.973988], [1.234198, 1.70268, 23.738745], [1.234198, 1.70268, 31.828282], [1.234198, 1.70268, 39.917819], [4.095698, 1.332632, 24.310423], [4.095698, 1.332632, 32.39996], [4.095698, 1.332632, 40.489497], [4.105403, 1.245726, 0.285839], [1.607892, 4.56418, 23.738745], [1.607892, 4.56418, 31.828282], [1.607892, 4.56418, 39.917819], [4.469392, 4.194132, 24.310423], [4.469392, 4.194132, 32.39996], [4.469392, 4.194132, 40.489497], [4.479097, 4.107226, 0.285839], [0.374455, 0.162998, 26.046968], [0.374455, 0.162998, 34.136505], [0.374455, 0.162998, 42.226042], [2.467635, 3.024498, 26.046968], [2.467635, 3.024497, 34.136505], [2.467635, 3.024498, 42.226042], [1.234198, 1.70268, 28.355192], [1.234198, 1.70268, 36.444729], [1.234198, 1.70268, 44.534266], [4.095698, 1.332632, 27.783513], [4.095698, 1.332632, 35.87305], [4.095698, 1.332632, 43.962587], [1.607892, 4.56418, 28.355192], [1.607892, 4.56418, 36.444729], [1.607892, 4.56418, 44.534266], [4.469392, 4.194132, 27.783513], [4.469392, 4.194132, 35.87305], [4.469392, 4.194132, 43.962587], [5.329135, 5.733814, 22.0022], [5.329135, 5.733814, 30.091737], [5.329135, 5.733814, 38.181274], [5.329135, 5.733814, 46.270811], [3.235955, 2.872313, 30.091737], [3.235955, 2.872313, 38.181274], [3.235955, 2.872313, 46.270811], [5.713295, 0.086906, 24.024584], [5.713295, 0.086906, 32.114121], [5.713295, 0.086906, 40.203658], [2.851795, 2.948405, 24.024584], [2.851795, 2.948406, 32.114121], [2.851795, 2.948405, 40.203658], [2.8615, 2.8615, -0.0], [5.713295, 0.086906, 28.069353], [5.713295, 0.086906, 36.15889], [5.713295, 0.086906, 44.248427], [2.851795, 2.948406, 28.069353], [2.851795, 2.948405, 36.15889], [2.851795, 2.948406, 44.248427], [2.88297, 5.658515, 26.046968], [2.88297, 5.658514, 34.136505], [2.88297, 5.658514, 42.226042], [5.68212, 2.797014, 26.046968], [5.68212, 2.797014, 34.136505], [5.68212, 2.797014, 42.226042], [2.82062, 0.238296, 22.0022], [2.82062, 0.238296, 30.091737], [2.82062, 0.238296, 38.181274], [2.82062, 0.238297, 46.270811], [0.02147, 3.099796, 30.091737], [0.02147, 3.099796, 38.181274], [0.02147, 3.099796, 46.270811]]}, "structure_after_relaxing_A": {"symbols": ["O", "O", "O", "O", "O", "O", "O", "O", "O", "O", "O", "O", "O", "O", "O", "O", "O", "O", "O", "O", "O", "O", "O", "O", "O", "O", "O", "O", "O", "O", "O", "O", "O", "Zr", "Zr", "Zr", "Sn", "Sn", "Sn", "Sn", "Sn", "Sn", "Sn", "Sn", "Sr", "Sr", "Sr", "Ca", "Ca", "Ca", "Sr", "Sr", "Ca", "Ca", "Ca", "O", "O", "O", "O", "O", "O", "O", "O", "O", "O", "O", "O", "O", "O", "O", "O", "O", "O", "O", "O", "O", "O", "O", "O", "O", "O", "O", "O", "O", "O", "O", "O", "O", "O", "O", "O", "O", "O", "O", "Sn", "Sn", "Sn", "Sn", "Sn", "Sn", "Sn", "Sn", "Sn", "Sn", "Sn", "Sn", "Sn", "Sr", "Sr", "Sr", "Sr", "Sr", "Sr", "Sr", "Sr", "Sr", "Sr", "Sr", "Sr", "Sr"], "cell": [[5.723, 0.0, 0.0], [0.0, 5.723, 0.0], [-0.009705, 0.086906, 48.293195]], "positions": [[1.240903, 1.724216, 47.975939], [1.187904, 1.724113, 7.596423], [1.183967, 1.755651, 15.60118], [4.040952, 1.239464, 8.279529], [4.034705, 1.271026, 16.28434], [1.670044, 4.593785, 48.020321], [1.67499, 4.54674, 7.722071], [1.67064, 4.57936, 15.728957], [4.528038, 4.062091, 8.405177], [4.522935, 4.094767, 16.416989], [0.413305, 0.225166, 2.033427], [0.415139, 0.273519, 10.023442], [0.404913, 0.308291, 18.036592], [2.309101, 2.935624, 2.021489], [2.30004, 2.95325, 10.009965], [2.297498, 2.985768, 18.019565], [1.180098, 1.694513, 4.415525], [1.179311, 1.725029, 12.418386], [1.163863, 1.769739, 20.43635], [4.068451, 1.234598, 3.683546], [4.065678, 1.265303, 11.684178], [4.057723, 1.299968, 19.697009], [1.650091, 4.520942, 4.331205], [1.646735, 4.552503, 12.318221], [1.646244, 4.594881, 20.3242], [4.536842, 4.059492, 3.583575], [4.533102, 4.092777, 11.584014], [4.528895, 4.130354, 19.620619], [5.296622, 5.511897, 5.981282], [5.297274, 5.544287, 13.978957], [3.418585, 2.830429, 5.994926], [3.412372, 2.864556, 13.992435], [3.385077, 2.877885, 22.007155], [0.012912, -0.00683, 0.00611], [5.719471, 0.031602, 8.0008], [5.715219, 0.06557, 16.008935], [2.857971, 2.893102, 8.0008], [2.853749, 2.925345, 16.005817], [5.71922, 0.011496, 4.006496], [5.717706, 0.047403, 12.0012], [5.715292, 0.090479, 20.023938], [2.861033, 2.881346, 4.007349], [2.856206, 2.908903, 12.0012], [2.843711, 2.938777, 20.012742], [2.887993, 5.538222, 2.00179], [2.886891, 5.55596, 10.010265], [2.881973, 5.587398, 18.022563], [5.668144, 2.63235, 2.037423], [5.66268, 2.677883, 10.029211], [5.654296, 2.71521, 18.049599], [2.828505, 0.233074, 5.994054], [2.825521, 0.261846, 13.992135], [0.055527, 3.107922, 5.975772], [0.049733, 3.139923, 13.973188], [0.034065, 3.188664, 22.01183], [1.169761, 1.75806, 23.643338], [1.234198, 1.70268, 31.828282], [1.235183, 1.700916, 39.912233], [4.052446, 1.303221, 24.304959], [4.095698, 1.332632, 32.39996], [4.097029, 1.331596, 40.486627], [4.086828, 1.24074, 0.281856], [1.600576, 4.565875, 23.710948], [1.607892, 4.56418, 31.828282], [1.608125, 4.562638, 39.915392], [4.468726, 4.190428, 24.342258], [4.469392, 4.194132, 32.39996], [4.469829, 4.19331, 40.486848], [4.529506, 4.035245, 0.372841], [0.386454, 0.188964, 26.027364], [0.374455, 0.162998, 34.136505], [0.380791, 0.165692, 42.218742], [2.454164, 3.007473, 26.029238], [2.467635, 3.024497, 34.136505], [2.463086, 3.018866, 42.222417], [1.235923, 1.698562, 28.358491], [1.234198, 1.70268, 36.444729], [1.246502, 1.688693, 44.535997], [4.096299, 1.330072, 27.777448], [4.095698, 1.332632, 35.87305], [4.1012, 1.334788, 43.955329], [1.608586, 4.562879, 28.338735], [1.607892, 4.56418, 36.444729], [1.603893, 4.554983, 44.529142], [4.468387, 4.194066, 27.768446], [4.469392, 4.194132, 35.87305], [4.464846, 4.19496, 43.932501], [5.281657, 5.578951, 22.007759], [5.331768, 5.729853, 30.086033], [5.329135, 5.733814, 38.181274], [5.339744, 5.716583, 46.250285], [3.233749, 2.875936, 30.085588], [3.235955, 2.872313, 38.181274], [3.260474, 2.888354, 46.266504], [5.69933, 0.093301, 24.007502], [5.713295, 0.086906, 32.114121], [5.71415, 0.085788, 40.199633], [2.851598, 2.952916, 23.999993], [2.851795, 2.948406, 32.114121], [2.851899, 2.947038, 40.202411], [2.861395, 2.857291, 0.017588], [5.715078, 0.087149, 28.058271], [5.713295, 0.086906, 36.15889], [5.711116, 0.079017, 44.233558], [2.849709, 2.94283, 28.057446], [2.851795, 2.948405, 36.15889], [2.858037, 2.948949, 44.245185], [2.887158, 5.639748, 26.050763], [2.88297, 5.658514, 34.136505], [2.8844, 5.657316, 42.219634], [5.675938, 2.792774, 26.028552], [5.68212, 2.797014, 34.136505], [5.684305, 2.793386, 42.21669], [2.81493, 0.270874, 22.029263], [2.820112, 0.235836, 30.087159], [2.82062, 0.238296, 38.181274], [2.822065, 0.251895, 46.2401], [0.021154, 3.099249, 30.087548], [0.02147, 3.099796, 38.181274], [0.031323, 3.08451, 46.252181]]}}, "run_times": ["r²SCAN relaxation of a strained layer in the DFT code, 4 runs (20 atoms): 24 to 100 s each on 16 vCPUs (AMD EPYC, Intel Xeon).", "r²SCAN bands and permittivity of a strained layer in the DFT code, 2 runs (20 atoms): 63 to 115 s each on 16 vCPUs (AMD EPYC, Intel Xeon).", "r²SCAN, HSE06, dielectric-dependent hybrid and spin–orbit levels of a strained layer in the DFT code, 2 runs (20 atoms): 184 to 268 s each on 16 vCPUs (Intel Xeon).", "r²SCAN relaxation of the superlattice (120 atoms): 183 s on 16 vCPUs (Intel Xeon)."]}